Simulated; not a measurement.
{"formula": "Y2ZnGa", "space_group": "Fm-3m", "property": "Bader charges", "method": {"name": "r²SCAN, with Bader's analysis of the density", "program": "our DFT code", "known_error": "In our tests on over 100 crystals, our DFT code's and VASP's mean charges of an element differed by 0.01 e in the median, and by about 0.3 e at most, in perchlorates, where our DFT code's match a calculation with all the electrons."}, "notes": ["A Bader charge is not an oxidation state: in a salt it's usually smaller, and in an alloy it also counts how the atoms share the space.", "Our own script averages the atoms' charges, and gives any maximum of the density on a bond between two like atoms of a non-metal or metalloid to those atoms.", "Electrons between the atoms, as in an electride, count as an atom's unless the density has a maximum there."], "structure": {"cell": {"a": 7.124}, "sites": [["Y", "8c", 0.25, 0.25, 0.25], ["Zn", "4a", 0, 0, 0], ["Ga", "4b", 0.5, 0.5, 0.5]], "relaxed_in": "r²SCAN", "starting_structure": "a calculated one from the Materials Project"}, "values": {"mean_charges_e": {"Y": 1.46, "Zn": -1.21, "Ga": -1.7}, "mean_basin_volumes_Å3": {"Y": 17.4, "Zn": 25.7, "Ga": 29.9}}, "ground_state": {"method": "r²SCAN", "program": "our DFT code", "energy_above_hull_meV_per_atom": 30, "magnetic_order": "none"}, "run_times": {"this_property": ["Our DFT code, r²SCAN single point with Bader charges (4 atoms, 13×13×13 k-mesh): 9 s on 4 vCPUs (AMD EPYC)."]}}